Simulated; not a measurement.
{"material": "W(110) on Sr-ended SrZrO₃(101) (orthorhombic perovskite structure)", "family": "metal films on oxides and halides", "design": {"metal": "W(110)", "substrate": "SrZrO3(101):Sr"}, "interface": "W(110) on Sr-ended SrZrO₃(101) (orthorhombic perovskite structure)", "metal_structure": "bcc", "model": "A clean film on a clean face, at 0 K. It is strained to a common cell with at least six of its atoms to a layer, and never to a smaller one or a multiple of that, even where the two lattices match, so it usually meets the face at many different sites. The work of adhesion is the work to part them, or twice the metal's surface energy if that is less. The contact angle follows from it by the Young–Dupré equation.", "method": "r²SCAN+rVV10 with PAW at 450 eV, in the DFT code. The learned potential PET-MAD searched for the face's reconstruction and the film's placing, and DFT relaxed the lowest that it found, with the ceramic's lower half held and the film's outer layers rigid. There is no dipole correction. Each material's crystal and surface energy, and an insulator's band edges, were calculated once beforehand, and aren't among this design's timed runs.", "check_against_measurements": {"summary": "The work of adhesion was compared with published wetting, mostly read at second hand (Harding 1970, Ogino 1973, Li 1992, Gladkikh 2015, and others). Nearly all is of liquid drops, whose works were divided by 0.78, the median ratio of the liquids' measured tensions to the calculated surface energies. On 46 pairs, changes were 0.73 J/m² off, against 0.84 for predicting none, but changes of substrate alone were no better than predicting none, and Fe, Co and Ni on silica came out about 1 J/m² too low. So the least change is supported only for a change of metal. A single contact angle, fitted to all pairs, does better, at 0.60. Pairs that reacted in the laboratory were left out, though some are allowed here, such as Ti on MgO. The angle was not scored, and the height and the barrier are unchecked. Three pairs that were found later, on Y₂O₃ and BaTiO₃, were missed by 0.4 to 0.6 J/m², and leave those figures nearly as they are. Only 16 of the listed crystals were compared, so the rest are unchecked, as are films of Sb, Bi and compounds.", "properties": {"work of adhesion": {"bar": "missed, with an error in a change of 0.73 J/m² where at most 0.45 was allowed, and 73% of signs right where 80% were needed", "least_change_taken_as_resolved": "0.8 J/m²"}}, "failed": {"a work of adhesion's change between two substrates": "an error in a change of 0.68 J/m², against a bar of 0.45 and 0.60 for predicting no change"}}, "known_limit": "The work to part is the strained film's, while the metal's surface energy is the unstrained one. The contact angle, the cap on the work of adhesion and any interface energy therefore mix the two, and may be biased where the strain changes the film's area by over 5%, as it does in this cell. The size of that bias wasn't calculated.", "warnings": ["This face's ending names its highest atoms, or an ionic crystal's highest cation, which needn't make up its whole outer plane.", "A barrier below about 1 eV may be no barrier at all, since r²SCAN's Fermi level stops near its own conduction edge, which lies up to 0.8 eV below HSE06's."], "work_of_adhesion_J_per_m2": 1.21, "work_to_part_J_per_m2": 1.21, "work_to_part_before_sides_relax_J_per_m2": 2.23, "work_to_part_by_PET_MAD_J_per_m2": 0.8, "given_back_as_sides_relax_J_per_m2": {"film": 0.64, "ceramic": 0.39}, "contact_angle_degrees": 134, "metal_surface_energy_J_per_m2": 3.91, "ceramic_surface_energy_mean_of_both_faces_J_per_m2": 1.44, "first_layer_above_highest_ceramic_atom_angstrom": 2.34, "first_layer_to_nearest_ceramic_atom": {"W–Sr": {"least_angstrom": 3.01, "mean_angstrom": 3.27, "film_atoms": 9, "film_atoms_near_the_least": 5, "near_means_within_angstrom": 0.35}, "W–O": {"least_angstrom": 2.05, "mean_angstrom": 3.01, "film_atoms": 9, "film_atoms_near_the_least": 3, "near_means_within_angstrom": 0.35}, "W–Zr": {"least_angstrom": 4.2, "mean_angstrom": 4.77, "film_atoms": 9, "film_atoms_near_the_least": 3, "near_means_within_angstrom": 0.35}}, "in_the_top_angstrom_of_a_cell_of_the_bare_face": "4 O and 4 Sr", "area_angstrom2": 67.2, "film_principal_strains": [0.0573, -0.0013], "angle_as_laid_between_film_shortest_in_plane_bond_and_face_shortest_repeat_degrees": 0.0, "k_mesh": [3, 3, 1], "electron_barrier_with_HSE06_edges_eV": 0.97, "ceramic_HSE06_gap_on_its_mesh_eV": 5.34, "barrier_range_over_the_middle_atoms_eV": 0.8, "barrier_definition": "The bulk's HSE06 conduction edge, lined up on the electrostatic potential at the slab's middle atoms, less the slab's r²SCAN+rVV10 Fermi level. The range is the span of those atoms' line-ups. That span is between single sites of a thin, relaxed slab, and isn't the mean's error. In 173 test designs the innermost atoms alone moved the mean by at most about 0.25 eV.", "bulk_HSE06_and_r2SCAN_edges_seconds_on_16_CPUs": 61, "crystals": ["SrZrO₃ is indexed in Pnma, with a = 5.824 Å, b = 8.187 Å, c = 5.776 Å, as DFT relaxed it. It started from the Crystallography Open Database's entry 1528398, which PET-MAD relaxed first."], "structure_relaxed_by_PET_MAD": {"cell_angstrom": [[0.0, -8.187, 0.0], [8.203, 0.0, 0.0], [0.0, 0.0, 26.691]], "elements": ["Sr", "Sr", "O", "O", "O", "O", "Sr", "Sr", "O", "O", "O", "O", "Zr", "Zr", "Zr", "Zr", "O", "O", "O", "O", "Sr", "Sr", "O", "O", "O", "O", "Sr", "Sr", "O", "O", "O", "O", "Zr", "Zr", "Zr", "Zr", "O", "O", "O", "O", "W", "W", "W", "W", "W", "W", "W", "W", "W", "W", "W", "W", "W", "W", "W", "W", "W", "W", "W", "W", "W", "W", "W", "W", "W", "W", "W", "W", "W", "W", "W", "W", "W", "W", "W", "W"], "positions_angstrom": [[6.224, -6.187, 11.73], [2.302, -6.163, 11.846], [4.566, -4.104, 12.124], [4.187, -0.443, 11.918], [7.764, -4.271, 12.153], [8.336, -7.511, 12.205], [2.282, -2.06, 11.823], [6.163, -2.088, 11.805], [0.165, -1.994, 10.421], [2.104, -4.232, 10.335], [2.112, -7.957, 10.113], [4.324, -6.164, 10.12], [0.124, 0.024, 10.003], [0.062, -4.043, 10.038], [4.172, -8.261, 9.971], [4.187, -4.108, 9.98], [3.926, -2.106, 9.653], [6.222, -3.889, 9.685], [6.26, -0.134, 9.831], [8.102, -6.094, 9.677], [2.035, -6.141, 8.07], [6.082, -6.141, 8.014], [0.383, -3.769, 7.916], [0.383, -0.325, 7.916], [3.889, -4.418, 7.914], [3.889, -7.863, 7.914], [6.393, -2.047, 7.815], [2.253, -2.051, 7.576], [4.343, -2.051, 6.148], [6.255, -4.208, 6.286], [6.254, -8.082, 6.282], [0.217, -6.143, 6.198], [4.196, -8.124, 5.964], [0.126, -0.016, 5.985], [0.12, -4.082, 5.985], [4.192, -4.167, 5.963], [8.1, -2.052, 5.69], [2.16, -3.95, 5.731], [2.164, -0.163, 5.724], [4.224, -6.146, 5.5], [2.073, -4.394, 14.682], [1.144, -1.69, 14.754], [0.175, -7.36, 14.185], [4.725, -4.311, 14.214], [3.95, -1.581, 14.707], [2.958, -7.111, 14.724], [-0.554, -4.257, 14.167], [6.673, -1.668, 14.758], [5.648, -7.089, 14.684], [1.118, -5.724, 16.724], [0.252, -3.045, 16.798], [-0.671, -0.265, 16.795], [3.89, -5.738, 16.765], [3.029, -3.029, 16.75], [2.037, -0.251, 16.784], [6.629, -5.738, 16.647], [5.743, -3.078, 16.726], [4.808, -0.285, 16.797], [2.069, -4.38, 18.956], [1.158, -1.651, 18.956], [0.247, -7.11, 18.956], [4.804, -4.38, 18.956], [3.892, -1.651, 18.956], [2.981, -7.11, 18.956], [-0.665, -4.38, 18.956], [6.626, -1.651, 18.956], [5.715, -7.11, 18.956], [1.158, -5.745, 21.191], [0.247, -3.016, 21.191], [-0.665, -0.287, 21.191], [3.892, -5.745, 21.191], [2.981, -3.016, 21.191], [2.069, -0.287, 21.191], [6.626, -5.745, 21.191], [5.715, -3.016, 21.191], [4.804, -0.287, 21.191]]}, "structure_relaxed_by_DFT": {"cell_angstrom": [[0.0, -8.187, 0.0], [8.203, 0.0, 0.0], [0.0, 0.0, 26.691]], "elements": ["Sr", "Sr", "O", "O", "O", "O", "Sr", "Sr", "O", "O", "O", "O", "Zr", "Zr", "Zr", "Zr", "O", "O", "O", "O", "Sr", "Sr", "O", "O", "O", "O", "Sr", "Sr", "O", "O", "O", "O", "Zr", "Zr", "Zr", "Zr", "O", "O", "O", "O", "W", "W", "W", "W", "W", "W", "W", "W", "W", "W", "W", "W", "W", "W", "W", "W", "W", "W", "W", "W", "W", "W", "W", "W", "W", "W", "W", "W", "W", "W", "W", "W", "W", "W", "W", "W"], "positions_angstrom": [[6.236, -6.18, 11.703], [2.277, -6.162, 11.799], [4.562, -4.074, 12.1], [4.194, -0.571, 11.895], [7.752, -4.29, 12.116], [8.36, -7.476, 12.158], [2.262, -2.058, 11.769], [6.173, -2.1, 11.763], [0.152, -1.996, 10.403], [2.107, -4.217, 10.329], [2.123, -7.989, 10.119], [4.308, -6.17, 10.125], [0.128, 0.03, 10.022], [0.058, -4.053, 10.036], [4.182, -8.276, 9.97], [4.188, -4.104, 9.967], [3.96, -2.112, 9.576], [6.222, -3.914, 9.673], [6.262, -0.117, 9.835], [8.12, -6.094, 9.653], [2.035, -6.141, 8.07], [6.082, -6.141, 8.014], [0.383, -3.769, 7.916], [0.383, -0.325, 7.916], [3.889, -4.418, 7.914], [3.889, -7.863, 7.914], [6.393, -2.047, 7.815], [2.253, -2.051, 7.576], [4.343, -2.051, 6.148], [6.255, -4.208, 6.286], [6.254, -8.082, 6.282], [0.217, -6.143, 6.198], [4.196, -8.124, 5.964], [0.126, -0.016, 5.985], [0.12, -4.082, 5.985], [4.192, -4.167, 5.963], [8.1, -2.052, 5.69], [2.16, -3.95, 5.731], [2.164, -0.163, 5.724], [4.224, -6.146, 5.5], [2.085, -4.334, 14.638], [1.138, -1.642, 14.688], [0.181, -7.302, 14.201], [4.724, -4.32, 14.206], [3.962, -1.506, 14.6], [2.98, -7.038, 14.671], [-0.562, -4.234, 14.184], [6.672, -1.631, 14.696], [5.67, -7.095, 14.634], [1.124, -5.69, 16.658], [0.252, -2.998, 16.722], [-0.659, -0.225, 16.728], [3.902, -5.697, 16.704], [3.024, -2.985, 16.681], [2.051, -0.219, 16.712], [6.635, -5.692, 16.593], [5.733, -3.039, 16.656], [4.806, -0.263, 16.718], [2.075, -4.342, 18.879], [1.164, -1.613, 18.879], [0.253, -7.071, 18.879], [4.81, -4.342, 18.879], [3.898, -1.613, 18.879], [2.987, -7.071, 18.879], [-0.659, -4.342, 18.879], [6.632, -1.613, 18.879], [5.721, -7.071, 18.879], [1.164, -5.707, 21.114], [0.253, -2.978, 21.114], [-0.659, -0.248, 21.114], [3.898, -5.707, 21.114], [2.987, -2.978, 21.114], [2.075, -0.248, 21.114], [6.632, -5.707, 21.114], [5.721, -2.978, 21.114], [4.81, -0.248, 21.114]]}, "run_times": ["search of a film's placings with PET-MAD (76 atoms): 92 s on 16 vCPUs (AMD EPYC).", "r²SCAN+rVV10 relaxation of a slab, 5 runs (36 to 76 atoms): 26 to 576 s each on 16 vCPUs (AMD EPYC).", "r²SCAN+rVV10 levels of a slab (76 atoms): 136 s on 16 vCPUs (AMD EPYC)."]}